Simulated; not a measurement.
{"formula": "Mg3Ni2Ge2", "space_group": "Pbcm", "property": "Bader charges", "method": {"name": "r²SCAN, with Bader's analysis of the density", "program": "our DFT code", "known_error": "In our tests on over 100 crystals, our DFT code's and VASP's mean charges of an element differed by 0.01 e in the median, and by about 0.3 e at most, in perchlorates, where our DFT code's match a calculation with all the electrons."}, "notes": ["Sites are numbered by element in the order of the structure's list, and are given only where an element's atoms differ by 0.05 e or more.", "A Bader charge is not an oxidation state: in a salt it's usually smaller, and in an alloy it also counts how the atoms share the space.", "Our own script averages the atoms' charges, and gives any maximum of the density on a bond between two like atoms of a non-metal or metalloid to those atoms.", "Electrons between the atoms, as in an electride, count as an atom's unless the density has a maximum there."], "structure": {"cell": {"a": 5.149, "b": 7.197, "c": 12.175}, "sites": [["Mg", "4d", 0.1311, 0.2403, 0.25], ["Mg", "8e", 0.3632, 0.6104, 0.6005], ["Ni", "8e", 0.1341, 0.5337, 0.0883], ["Ge", "4c", 0.1421, 0.25, 0], ["Ge", "4d", 0.3615, 0.5904, 0.25]], "relaxed_in": "r²SCAN", "starting_structure": "a calculated one from the Alexandria database"}, "values": {"mean_charges_e": {"Mg": 1.58, "Ni": -1.1, "Ge": -1.28}, "charges_of_unlike_sites_e": {"Ge1": -0.78, "Ge2": -1.77}, "mean_basin_volumes_Å3": {"Mg": 6.4, "Ni": 20.2, "Ge": 26.7}}, "ground_state": {"method": "r²SCAN", "program": "our DFT code", "energy_above_hull_meV_per_atom": 8, "magnetic_order": "none"}, "run_times": {"this_property": ["Our DFT code, r²SCAN single point with Bader charges (28 atoms, 210 k-points): 58 s on 16 vCPUs (Intel Xeon)."]}}